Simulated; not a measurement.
{"series": "Ions by the loss of X from Zn(dmae)X, in the gas", "what_changes": "the ligand X", "about": "These values are gathered from the members' own records, and the series may have further members that aren't given here. A pair of members is compared in the methods that have both. The methods disagree on it if two put it in opposite orders, each by more than any stated margin, and it's otherwise too close to tell if one is within that margin. Signs are counted likewise. A percentage is null where the mean size is within the margin. Agreement between methods doesn't show that they're right.", "quantities": [{"quantity": "the threshold at 0 K of dissociative attachment, with the electron on what is lost, in eV", "methods_and_checks": ["A threshold is the least energy that an electron has to bring for the parts at rest, with no barrier or resonance calculated, and a negative one means that the step gives out energy. Single points in PySCF, in a triple-zeta basis with diffuse functions (quadruple zeta for CCSD(T)), on ωB97X-D3(BJ) structures, with a shared spin–orbit shift and, unless the value is vertical, zero-point energy. A member may never have been made. Each ion has the lowest form that any start reached. Other isomers weren't searched for, and may lie lower. Thresholds of attachment aren't checked against measurements."], "members": [{"member": "e⁻ + ZnMe(dmae) → Zn(dmae) + CH3⁻ (X = Me)", "ωB97M-V": 3.18, "PBE0-D3(BJ)": 3.17, "r²SCAN-D4": 3.09, "B2GP-PLYP-D3(BJ)": 3.17}, {"member": "e⁻ + ZnCl(dmae) → Zn(dmae) + Cl⁻ (X = Cl)", "ωB97M-V": 1.15, "PBE0-D3(BJ)": 1.13, "r²SCAN-D4": 1.09, "B2GP-PLYP-D3(BJ)": 1.16}, {"member": "e⁻ + Zn(dmae)2 → Zn(dmae) + dmae⁻ (X = dmae, 2-dimethylaminoethoxo)", "ωB97M-V": 2.53, "PBE0-D3(BJ)": 2.41, "r²SCAN-D4": 2.35, "B2GP-PLYP-D3(BJ)": 2.56}], "agreement": {"margin": 0.05, "all methods": {"on_each_member's_sign": {"agree": 3, "disagree": 0}, "on_each_pair's_order": {"agree": 3, "disagree": 0}}, "PBE0-D3(BJ) against ωB97M-V": {"on_each_member's_sign": {"agree": 3, "disagree": 0}, "on_each_pair's_order": {"agree": 3, "disagree": 0}, "mean_difference": -0.05, "mean_absolute_difference_as_percent_of_the_mean_size": 2.2, "mean_absolute_difference_in_changes_between_members_as_percent_of_their_mean_size": 5.4}, "r²SCAN-D4 against ωB97M-V": {"on_each_member's_sign": {"agree": 3, "disagree": 0}, "on_each_pair's_order": {"agree": 3, "disagree": 0}, "mean_difference": -0.11, "mean_absolute_difference_as_percent_of_the_mean_size": 4.8, "mean_absolute_difference_in_changes_between_members_as_percent_of_their_mean_size": 5.9}, "B2GP-PLYP-D3(BJ) against ωB97M-V": {"on_each_member's_sign": {"agree": 3, "disagree": 0}, "on_each_pair's_order": {"agree": 3, "disagree": 0}, "mean_difference": 0.01, "mean_absolute_difference_as_percent_of_the_mean_size": 0.7, "mean_absolute_difference_in_changes_between_members_as_percent_of_their_mean_size": 2.0}}}, {"quantity": "the threshold at 0 K of dissociative ionisation, in eV", "methods_and_checks": ["A threshold is the least energy that an electron has to bring for the parts at rest, with no barrier or resonance calculated, and a negative one means that the step gives out energy. Single points in PySCF, in a triple-zeta basis with diffuse functions (quadruple zeta for CCSD(T)), on ωB97X-D3(BJ) structures, with a shared spin–orbit shift and, unless the value is vertical, zero-point energy. A member may never have been made. Each ion has the lowest form that any start reached. Other isomers weren't searched for, and may lie lower. The check that follows covers only the members that are marked as within it. On 16 measured thresholds of dissociative ionisation (of halomethanes, three hydrides and three carbonyls), ωB97M-V is off by a mean of 0.25 eV (2.1%), which passes the limit of 3% that was set beforehand, as do its trends."], "members": [{"member": "e⁻ + ZnMe(dmae) → Zn(dmae)⁺ + CH3 + 2 e⁻ (X = Me)", "note": "In ωB97M-V the form found of Zn(dmae)⁺ lies 0.26 eV above Zn and dmae⁺ (rearranged), so it's at best metastable, and a loose complex of those would be lower.", "ωB97M-V": 9.79, "PBE0-D3(BJ)": 9.69, "r²SCAN-D4": 9.65, "B2GP-PLYP-D3(BJ)": 9.65}, {"member": "e⁻ + ZnCl(dmae) → Zn(dmae)⁺ + Cl + 2 e⁻ (X = Cl)", "note": "In ωB97M-V the form found of Zn(dmae)⁺ lies 0.26 eV above Zn and dmae⁺ (rearranged), so it's at best metastable, and a loose complex of those would be lower.", "ωB97M-V": 11.3, "PBE0-D3(BJ)": 11.25, "r²SCAN-D4": 11.35, "B2GP-PLYP-D3(BJ)": 11.19}, {"member": "e⁻ + Zn(dmae)2 → Zn(dmae)⁺ + dmae + 2 e⁻ (X = dmae, 2-dimethylaminoethoxo)", "note": "In ωB97M-V the form found of Zn(dmae)⁺ lies 0.26 eV above Zn and dmae⁺ (rearranged), so it's at best metastable, and a loose complex of those would be lower.", "ωB97M-V": 10.82, "PBE0-D3(BJ)": 10.56, "r²SCAN-D4": 10.54, "B2GP-PLYP-D3(BJ)": 10.91}], "agreement": {"margin": 0.05, "all methods": {"on_each_member's_sign": {"agree": 3, "disagree": 0}, "on_each_pair's_order": {"agree": 3, "disagree": 0}}, "PBE0-D3(BJ) against ωB97M-V": {"on_each_member's_sign": {"agree": 3, "disagree": 0}, "on_each_pair's_order": {"agree": 3, "disagree": 0}, "mean_difference": -0.137, "mean_absolute_difference_as_percent_of_the_mean_size": 1.3, "mean_absolute_difference_in_changes_between_members_as_percent_of_their_mean_size": 13.9}, "r²SCAN-D4 against ωB97M-V": {"on_each_member's_sign": {"agree": 3, "disagree": 0}, "on_each_pair's_order": {"agree": 3, "disagree": 0}, "mean_difference": -0.123, "mean_absolute_difference_as_percent_of_the_mean_size": 1.5, "mean_absolute_difference_in_changes_between_members_as_percent_of_their_mean_size": 21.9}, "B2GP-PLYP-D3(BJ) against ωB97M-V": {"on_each_member's_sign": {"agree": 3, "disagree": 0}, "on_each_pair's_order": {"agree": 3, "disagree": 0}, "mean_difference": -0.0533, "mean_absolute_difference_as_percent_of_the_mean_size": 1.1, "mean_absolute_difference_in_changes_between_members_as_percent_of_their_mean_size": 15.2}}}, {"quantity": "the threshold at 0 K of dissociative attachment, with the electron on what remains, in eV", "methods_and_checks": ["A threshold is the least energy that an electron has to bring for the parts at rest, with no barrier or resonance calculated, and a negative one means that the step gives out energy. Single points in PySCF, in a triple-zeta basis with diffuse functions (quadruple zeta for CCSD(T)), on ωB97X-D3(BJ) structures, with a shared spin–orbit shift and, unless the value is vertical, zero-point energy. A member may never have been made. Each ion has the lowest form that any start reached. Other isomers weren't searched for, and may lie lower. Thresholds of attachment aren't checked against measurements."], "members": [{"member": "e⁻ + ZnMe(dmae) → Zn(dmae)⁻ (rearranged) + CH3 (X = Me)", "note": "Zn(dmae)⁻ has 1 stretched or broken Zn–N bond (4.97 Å). So this value isn't comparable with an intact ion's.", "ωB97M-V": 1.96, "PBE0-D3(BJ)": 1.91, "r²SCAN-D4": 1.81, "B2GP-PLYP-D3(BJ)": 1.95}, {"member": "e⁻ + ZnCl(dmae) → Zn(dmae)⁻ (rearranged) + Cl (X = Cl)", "note": "Zn(dmae)⁻ has 1 stretched or broken Zn–N bond (4.97 Å). So this value isn't comparable with an intact ion's.", "ωB97M-V": 3.47, "PBE0-D3(BJ)": 3.47, "r²SCAN-D4": 3.51, "B2GP-PLYP-D3(BJ)": 3.49}, {"member": "e⁻ + Zn(dmae)2 → Zn(dmae)⁻ (rearranged) + dmae (X = dmae, 2-dimethylaminoethoxo)", "note": "Zn(dmae)⁻ has 1 stretched or broken Zn–N bond (4.97 Å). So this value isn't comparable with an intact ion's.", "ωB97M-V": 2.99, "PBE0-D3(BJ)": 2.79, "r²SCAN-D4": 2.7, "B2GP-PLYP-D3(BJ)": 3.21}], "agreement": {"margin": 0.05, "all methods": {"on_each_member's_sign": {"agree": 3, "disagree": 0}, "on_each_pair's_order": {"agree": 3, "disagree": 0}}, "PBE0-D3(BJ) against ωB97M-V": {"on_each_member's_sign": {"agree": 3, "disagree": 0}, "on_each_pair's_order": {"agree": 3, "disagree": 0}, "mean_difference": -0.0833, "mean_absolute_difference_as_percent_of_the_mean_size": 3.0, "mean_absolute_difference_in_changes_between_members_as_percent_of_their_mean_size": 13.2}, "r²SCAN-D4 against ωB97M-V": {"on_each_member's_sign": {"agree": 3, "disagree": 0}, "on_each_pair's_order": {"agree": 3, "disagree": 0}, "mean_difference": -0.133, "mean_absolute_difference_as_percent_of_the_mean_size": 5.7, "mean_absolute_difference_in_changes_between_members_as_percent_of_their_mean_size": 21.9}, "B2GP-PLYP-D3(BJ) against ωB97M-V": {"on_each_member's_sign": {"agree": 3, "disagree": 0}, "on_each_pair's_order": {"agree": 3, "disagree": 0}, "mean_difference": 0.0767, "mean_absolute_difference_as_percent_of_the_mean_size": 3.0, "mean_absolute_difference_in_changes_between_members_as_percent_of_their_mean_size": 15.2}}}]}